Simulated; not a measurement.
{"formula": "BP", "space_group": "F-43m", "property": "a dopant's or impurity's charge states, levels and formation energy", "of": {"defect": "Pt on B's site"}, "series": ["Guests on B's site in BP (F-43m)", "Pt on B's site in different crystals"], "results": {"r²SCAN": {"method": {"name": "r²SCAN supercell at one k-point, searched from several starting structures in PBEsol, corrected for its size, and set against HSE06's band edges, with the energies of the states that are stable or nearly so from a larger supercell of 128 atoms at four k-points", "program": "VASP 6.6.1 for the supercells and the alignment of the band edges, and our DFT code for the host's permittivities, gap in HSE06 and competing phases, with our own scripts for the search, the relaxations and the size correction", "known_error": "As it's run here, against 33 measured levels of 4d and 5d metals on a site (21 in Si or Ge), this method was 0.18 eV off on average, or 14% of the gap (35% at worst), and mostly too high, where guessing mid-gap is 26% off. Any that it didn't find in the gap (5) count as at its edge. That passed our mark. The tests of the method as it's run here weren't blind: the calculation, and our rules for which values count, were refined after results on those cases had been seen, though nothing was fitted to them. Formation energies were checked only for 8 interstitial 3d metals in Si, and were 0.43 eV (16%) from measured ones on average, and mostly too low.", "formation_energies": "They are VASP's, all lowered by 0.02 eV, which is our DFT code's difference from it on single points at a charge of 0, each with its own elements. That is because VASP's PAW files here are lighter."}, "values": {"host_band_gap_in_HSE06_eV": 1.96, "stable_charges": [2, 1, 0, -1], "transition_levels": [{"charges": "+2/+1", "above_valence_band_eV": 0.16, "below_conduction_band_eV": 1.8}, {"charges": "+1/0", "above_valence_band_eV": 0.88, "below_conduction_band_eV": 1.08}, {"charges": "0/-1", "above_valence_band_eV": 1.69, "below_conduction_band_eV": 0.27}], "formation_energy_with_fermi_level_at_valence_band_top_eV": {"+3": 3.97, "+2": 3.23, "+1": 3.39, "0": 4.27, "-1": 5.96, "-2": 8.67}, "formation_energy_with_fermi_level_in_mid_gap_eV": 4.27, "growth_for_these_energies": {"favours_the_defect": "most", "chemical_potentials_from_elements_at_0_K_eV": {"Pt": -0.97, "B": -0.26}, "in_equilibrium_with": ["solid B₆P from the Materials Project", "solid PtP₂ from the Materials Project"]}, "unpaired_electrons": {"+2": 1, "+1": 0, "0": 1, "-1": 0}, "capture_of_a_carrier": {"check_of_the_relaxation_energy": {"method": "r²SCAN in VASP, on its own structures, corrected for each cell's size", "in_the_first_supercell_at_one_k_point_eV": 0.12, "in_128_atoms_with_four_k_points_eV": 0.12, "note": "With those four the defect's level is a partly filled band, which can hide a real Jahn–Teller distortion, so that cell's value may itself be too low."}, "charge_before": 1, "captures": "electron", "zero_phonon_line_eV": 1.08, "relaxation_energy_eV": 0.12, "mean_phonon_energy_meV": 60, "huang_rhys_factor": 2.0, "classical_barrier_to_nonradiative_capture_eV": 1.87, "emission_peak_if_radiative_eV": 0.96, "emission_width_at_300_K_eV": 0.22}}, "bader_charges": {"method": "Bader's partition of r²SCAN's density in our DFT code, on VASP's structures and spins, in units of e. They are usually much smaller than formal charges.", "by_the_cell's_charge": {"+2": {"guest": -0.46, "atom_that_it_replaces": 0.67, "nearest_neighbours": [{"element": "P", "count": 4, "mean_charge": -0.52, "in_the_perfect_crystal": -0.67}]}, "+1": {"guest": -0.49, "atom_that_it_replaces": 0.67, "nearest_neighbours": [{"element": "P", "count": 4, "mean_charge": -0.49, "in_the_perfect_crystal": -0.67}]}, "0": {"guest": -0.57, "atom_that_it_replaces": 0.67, "nearest_neighbours": [{"element": "P", "count": 4, "mean_charge": -0.51, "in_the_perfect_crystal": -0.67}]}, "−1": {"guest": -0.7, "atom_that_it_replaces": 0.67, "nearest_neighbours": [{"element": "P", "count": 4, "mean_charge": -0.48, "in_the_perfect_crystal": -0.67}]}}}, "second_code": {"method": "Our DFT code repeated the stable states in r²SCAN as single points on VASP's structures and spins, with its own PAW files and its own energies of the elements. It then searched each for a lower electronic state, with the spin free and the atoms held. The structures, the band edges, any change in a larger supercell and any hydrogen-like estimate are taken from the first calculation, so those aren't checked.", "levels_above_valence_band": {"(+2/+1)": {"VASP_eV": 0.16, "dft_eV": 0.17, "difference_as_percent_of_the_gap": 0.4}, "(+1/0)": {"VASP_eV": 0.88, "dft_eV": 0.89, "difference_as_percent_of_the_gap": 0.3}, "(0/−1)": {"VASP_eV": 1.69, "dft_eV": 1.67, "difference_as_percent_of_the_gap": -1.1}}, "formation_energy_from_the_elements_in_mid_gap": {"VASP_eV": 3.58, "dft_eV": 3.56, "difference_as_percent": -0.5}, "search_by_charge": {"+2": "It found no state more than 0.05 eV lower.", "+1": "It found no state more than 0.05 eV lower.", "0": "It found no state more than 0.05 eV lower.", "−1": "It found no state more than 0.05 eV lower."}}, "g0w0": {"method": "Our DFT code ran G₀W₀ from r²SCAN, without spin–orbit coupling, on the host's own cell, with a k-mesh of 5×5×5, and on the defect's closed shells, with the supercell's 54 sites and one k-point. A closed shell's quasiparticle gives the level with the atoms held, and our own code corrects that for the cell's size, taking its charge as a point. VASP's energy of the relaxation that follows is added where an electron leaves, and subtracted where one arrives. A level that takes several electrons at once is the mean of its steps. These levels weren't converged in the cell's size or checked against measurements, and a d or f level can depend strongly on the functional from which G₀W₀ starts.", "host's_gap_eV": 2.16, "levels": {"(+2/+1)": {"r²SCAN's_level_as_percent_of_HSE06's_gap": 8, "G₀W₀'s_level_above_its_valence_band_eV": 0.14, "as_percent_of_its_gap": 6, "steps": [{"from_charge": 1, "to_charge": 2, "G₀W₀'s_level_with_the_atoms_held_eV": -0.51, "r²SCAN's_relaxation_energy_eV": 0.26, "change_in_a_larger_supercell_eV": 0.38}]}, "(+1/0)": {"r²SCAN's_level_as_percent_of_HSE06's_gap": 45, "G₀W₀'s_level_above_its_valence_band_eV": 0.8, "as_percent_of_its_gap": 37, "steps": [{"from_charge": 1, "to_charge": 0, "G₀W₀'s_level_with_the_atoms_held_eV": 1.04, "r²SCAN's_relaxation_energy_eV": 0.12, "change_in_a_larger_supercell_eV": -0.13}]}, "(0/−1)": {"r²SCAN's_level_as_percent_of_HSE06's_gap": 86, "G₀W₀'s_level_above_its_valence_band_eV": 1.74, "as_percent_of_its_gap": 81, "steps": [{"from_charge": -1, "to_charge": 0, "G₀W₀'s_level_with_the_atoms_held_eV": 1.6, "r²SCAN's_relaxation_energy_eV": 0.13, "change_in_a_larger_supercell_eV": 0.01}]}}}}, "HSE06": {"method": {"name": "HSE06 supercell at one k-point, with the atoms relaxed from where r²SCAN left them after a search in PBEsol, and corrected for its size, with r²SCAN's changes of energy in a larger supercell of 128 atoms at four k-points", "program": "Our DFT code, after the semilocal runs in VASP 6.6.1, with our own scripts for the search, the relaxations and the size correction", "known_error": "As it's run here, against 33 measured levels of 4d and 5d metals on a site (21 in Si or Ge), this method was 0.12 eV off on average, or 10% of the gap (32% at worst), and mostly too high, where guessing mid-gap is 26% off. Any that it didn't find in the gap (6) count as at its edge. That passed our mark. The tests of the method as it's run here weren't blind: the calculation, and our rules for which values count, were refined after results on those cases had been seen, though nothing was fitted to them."}, "values": {"host_band_gap_eV": 1.96, "stable_charges": [1, 0, -1], "transition_levels": [{"charges": "+1/0", "above_valence_band_eV": 0.78, "below_conduction_band_eV": 1.18}, {"charges": "0/-1", "above_valence_band_eV": 1.56, "below_conduction_band_eV": 0.4}], "capture_of_a_carrier": {"check_of_the_relaxation_energy": {"method": "r²SCAN in VASP, on its own structures, corrected for each cell's size", "in_the_first_supercell_at_one_k_point_eV": 0.12, "in_128_atoms_with_four_k_points_eV": 0.12, "note": "With those four the defect's level is a partly filled band, which can hide a real Jahn–Teller distortion, so that cell's value may itself be too low."}, "charge_before": 1, "captures": "electron", "zero_phonon_line_eV": 1.18, "relaxation_energy_eV": 0.12, "mean_phonon_energy_meV": 61, "huang_rhys_factor": 1.9, "classical_barrier_to_nonradiative_capture_eV": 2.39, "emission_peak_if_radiative_eV": 1.06, "emission_width_at_300_K_eV": 0.22}}}, "DD-RSH-CAM": {"method": {"name": "DD-RSH-CAM supercell at one k-point, with the atoms relaxed from where r²SCAN left them after a search in PBEsol, and corrected for its size, with r²SCAN's changes of energy in a larger supercell of 128 atoms at four k-points", "program": "Our DFT code, after the semilocal runs in VASP 6.6.1, with our own scripts for the search, the relaxations and the size correction", "known_error": "As it's run here, against 31 measured levels of 4d and 5d metals on a site (21 in Si or Ge), this method was 0.17 eV off on average, or 13% of the gap (32% at worst), and mostly too high, where guessing mid-gap is 25% off. Any that it didn't find in the gap (6) count as at its edge. That passed our mark. It gave no value for 2 more. The tests of the method as it's run here weren't blind: the calculation, and our rules for which values count, were refined after results on those cases had been seen, though nothing was fitted to them."}, "values": {"host_band_gap_eV": 1.95, "stable_charges": [2, 1, 0, -1], "transition_levels": [{"charges": "+2/+1", "above_valence_band_eV": 0.06, "below_conduction_band_eV": 1.89}, {"charges": "+1/0", "above_valence_band_eV": 0.83, "below_conduction_band_eV": 1.12}, {"charges": "0/-1", "above_valence_band_eV": 1.59, "below_conduction_band_eV": 0.36}], "capture_of_a_carrier": {"check_of_the_relaxation_energy": {"method": "r²SCAN in VASP, on its own structures, corrected for each cell's size", "in_the_first_supercell_at_one_k_point_eV": 0.12, "in_128_atoms_with_four_k_points_eV": 0.12, "note": "With those four the defect's level is a partly filled band, which can hide a real Jahn–Teller distortion, so that cell's value may itself be too low."}, "charge_before": 1, "captures": "electron", "zero_phonon_line_eV": 1.12, "relaxation_energy_eV": 0.11, "mean_phonon_energy_meV": 60, "huang_rhys_factor": 1.9, "classical_barrier_to_nonradiative_capture_eV": 2.22, "emission_peak_if_radiative_eV": 1.01, "emission_width_at_300_K_eV": 0.21}}}}, "agreement": "The functionals r²SCAN, HSE06 and DD-RSH-CAM agree that this defect can turn positive (a donor level) or negative (an acceptor level), but not on its charges: in r²SCAN and DD-RSH-CAM it is stable at a charge of +2, +1, 0 and −1; in HSE06 at +1, 0 and −1. A level counts here however deep it is, and needn't dope the crystal. Of the levels that can be compared, (0/−1) differs most: r²SCAN, HSE06 and DD-RSH-CAM put it 86%, 80% and 82% of the way up their gaps, and differ by 6% of the gap. These results aren't independent: the hybrids start from r²SCAN's structures and spins, or from each other's, and try no other charge, and r²SCAN takes HSE06's band edges.", "formation_energy_from_the_elements_in_mid_gap": {"about": "The guest comes from its element at 0 K, and any atom that it replaces returns to its own, so no compound limits their chemical potentials. The Fermi level is in the middle of HSE06's gap, and each method has its own lowest charge there. The elements have r²SCAN's structures and magnetic orders in each method, but for weak moments and moves worth under 0.05 eV, and any change that r²SCAN found in a larger supercell is added in each. Unless it's noted otherwise, the r²SCAN and rev-vdW-DF2 values are VASP's, shifted by our DFT code's difference from it on single points in r²SCAN. The HSE06 value comes from the same code and supercells as its levels, with no dispersion forces. The rev-vdW-DF2 value comes from single points in VASP on r²SCAN's structures and spins, at each charge within 0.5 eV of the lowest in r²SCAN. HSE06's and rev-vdW-DF2's formation energies haven't been checked against measurements. HSE06's value rests on elemental Pt, and a hybrid is poorly suited to a metal with partly filled d bands.", "r²SCAN": {"program": "VASP, shifted towards our DFT code", "charge": 0, "energy_eV": 3.56}, "HSE06": {"program": "our DFT code", "charge": 0, "energy_eV": 3.49, "by_charge_with_fermi_level_at_valence_band_top_eV": {"+1": 2.71, "0": 3.49, "−1": 5.05}}, "rev-vdW-DF2": {"program": "VASP, shifted towards our DFT code", "charge": 0, "energy_eV": 3.63}, "agreement": {"on_the_sign": "they agree", "spread_eV": 0.14, "spread_as_percent_of_the_mean_size": 4}}, "explaining_quantities": {"about": "These are for the first supercell, and the charges that came out stable, except those whose energy is only an estimate. Each functional relaxes from the last one's structure, and stops once it's predicted to gain under 8 meV more (16 in r²SCAN, after its first step), so distances may be a few hundredths of an Å off its own minimum, or still the last one's. One k-point can split bonds that should be equal, by as much as 6% for a soft centre in a narrow gap, and so a splitting of that size doesn't show a real distortion. A guest's move off its site may be false too. Orbitals are Kohn–Sham ones at the supercell's one k-point, which misses the band edges, and count from that functional's own valence-band top with no correction for the cell's charge, so they aren't transition levels. The nearest atoms needn't all be bonded.", "host_band_edges_on_r²SCAN's_structure_with_the_mean_potentials_aligned": {"r²SCAN": {"valence_band_top_eV": 0.0, "conduction_band_bottom_eV": 1.44}, "HSE06": {"valence_band_top_eV": -0.38, "conduction_band_bottom_eV": 1.58}}, "host_static_permittivity_in_r²SCAN_principal_values": [8.8, 8.8, 8.8], "r²SCAN": {"moments_and_shares": "within VASP's atomic spheres", "nearest_atoms_of_the_replaced_atom_Å": {"P": [1.96, 1.96, 1.97, 1.97]}, "by_charge": {"+2": {"no_atom_moved_in_this_functional": true, "nearest_atoms_Å": {"P": [2.22, 2.22, 2.23, 2.23]}, "guest_off_its_site_Å": 0.06, "largest_move_of_a_host_atom_Å": 0.29, "the_cell's_moment_μB": 1, "moment_on_the_guest_μB": 0.25, "highest_filled_orbital": {"eV": -0.31, "percent_on_the_guest": 33}, "lowest_empty_orbital": {"eV": 0.23, "percent_on_the_guest": 39}}, "+1": {"no_atom_moved_in_this_functional": true, "nearest_atoms_Å": {"P": [2.19, 2.19, 2.24, 2.24]}, "guest_off_its_site_Å": 0.25, "largest_move_of_a_host_atom_Å": 0.37, "the_cell's_moment_μB": 0, "highest_filled_orbital": {"eV": -0.23, "percent_on_the_guest": 32}, "lowest_empty_orbital": {"eV": 0.91, "percent_on_the_guest": 38}}, "0": {"no_atom_moved_in_this_functional": true, "nearest_atoms_Å": {"P": [2.19, 2.19, 2.22, 2.23]}, "guest_off_its_site_Å": 0.24, "largest_move_of_a_host_atom_Å": 0.36, "the_cell's_moment_μB": 1, "moment_on_the_guest_μB": 0.26, "highest_filled_orbital": {"eV": 0.78, "percent_on_the_guest": 38}, "lowest_empty_orbital": {"eV": 1.18, "percent_on_the_guest": 40}}, "-1": {"nearest_atoms_Å": {"P": [2.18, 2.18, 2.19, 2.19]}, "guest_off_its_site_Å": 0.18, "largest_move_of_a_host_atom_Å": 0.32, "the_cell's_moment_μB": 0, "highest_filled_orbital": {"eV": 1.03, "percent_on_the_guest": 42}, "lowest_empty_orbital": {"eV": 1.75, "percent_on_the_guest": 40}}}}, "HSE06": {"moments_and_shares": "Hirshfeld's and Voronoi's, in our DFT code", "nearest_atoms_of_the_replaced_atom_Å": {"P": [1.96, 1.96, 1.97, 1.97]}, "by_charge": {"+1": {"no_atom_moved_in_this_functional": true, "nearest_atoms_Å": {"P": [2.19, 2.19, 2.24, 2.24]}, "guest_off_its_site_Å": 0.25, "largest_move_of_a_host_atom_Å": 0.37, "the_cell's_moment_μB": 0, "highest_filled_orbital": {"eV": -0.25, "percent_on_the_guest": 18}, "lowest_empty_orbital": {"eV": 1.43, "percent_on_the_guest": 23}}, "0": {"nearest_atoms_Å": {"P": [2.19, 2.19, 2.2, 2.21]}, "guest_off_its_site_Å": 0.23, "largest_move_of_a_host_atom_Å": 0.35, "the_cell's_moment_μB": 1, "moment_on_the_guest_μB": 0.29, "highest_filled_orbital": {"eV": 0.76, "percent_on_the_guest": 23}, "lowest_empty_orbital": {"eV": 1.67, "percent_on_the_guest": 24}}, "-1": {"nearest_atoms_Å": {"P": [2.19, 2.19, 2.2, 2.2]}, "guest_off_its_site_Å": 0.18, "largest_move_of_a_host_atom_Å": 0.33, "the_cell's_moment_μB": 0, "highest_filled_orbital": {"eV": 1.0, "percent_on_the_guest": 25}, "lowest_empty_orbital": {"eV": 2.33, "percent_on_the_guest": 25}}}}, "DD-RSH-CAM": {"moments_and_shares": "Hirshfeld's and Voronoi's, in our DFT code", "nearest_atoms_of_the_replaced_atom_Å": {"P": [1.96, 1.96, 1.97, 1.97]}, "by_charge": {"+2": {"no_atom_moved_in_this_functional": true, "nearest_atoms_Å": {"P": [2.22, 2.22, 2.23, 2.23]}, "guest_off_its_site_Å": 0.06, "largest_move_of_a_host_atom_Å": 0.29, "the_cell's_moment_μB": 1, "moment_on_the_guest_μB": 0.26, "highest_filled_orbital": {"eV": -0.29, "percent_on_the_guest": 19}, "lowest_empty_orbital": {"eV": 0.81, "percent_on_the_guest": 23}}, "+1": {"no_atom_moved_in_this_functional": true, "nearest_atoms_Å": {"P": [2.19, 2.19, 2.24, 2.24]}, "guest_off_its_site_Å": 0.25, "largest_move_of_a_host_atom_Å": 0.37, "the_cell's_moment_μB": 0, "highest_filled_orbital": {"eV": -0.24, "percent_on_the_guest": 17}, "lowest_empty_orbital": {"eV": 1.53, "percent_on_the_guest": 22}}, "0": {"nearest_atoms_Å": {"P": [2.19, 2.2, 2.2, 2.21]}, "guest_off_its_site_Å": 0.23, "largest_move_of_a_host_atom_Å": 0.35, "the_cell's_moment_μB": 1, "moment_on_the_guest_μB": 0.28, "highest_filled_orbital": {"eV": 0.77, "percent_on_the_guest": 22}, "lowest_empty_orbital": {"eV": 1.75, "percent_on_the_guest": 23}}, "-1": {"nearest_atoms_Å": {"P": [2.19, 2.19, 2.2, 2.2]}, "guest_off_its_site_Å": 0.19, "largest_move_of_a_host_atom_Å": 0.34, "the_cell's_moment_μB": 0, "highest_filled_orbital": {"eV": 1.0, "percent_on_the_guest": 23}, "lowest_empty_orbital": {"eV": 2.41, "percent_on_the_guest": 24}}}}}, "structure": {"host": {"relaxed_in": "r²SCAN", "relaxed_by": "our DFT code", "cell": {"a": 4.536}, "sites": [["B", "4a", 0, 0, 0], ["P", "4c", 0.25, 0.25, 0.25]], "starting_structure": "a measured one from the Crystallography Open Database"}, "defect_in_r²SCAN": {"supercell_vectors_Å": [[-6.804, 0.0, 6.804], [0.0, 6.804, 6.804], [-6.804, 6.804, 0.0]], "the_16_nearest_atoms_from_the_guest_by_charge_Å": {"+2": [["P", 1.32, -1.33, -1.19], ["P", -1.32, 1.33, -1.19], ["P", 1.27, 1.27, 1.32], ["P", -1.27, -1.27, 1.32], ["B", -2.29, -0.02, -2.22], ["B", 2.28, 0.02, -2.22], ["B", -0.01, -2.29, -2.22], ["B", 0.01, 2.29, -2.22], ["B", 2.29, 2.29, 0.01], ["B", -2.29, -2.29, 0.01], ["B", -2.31, 2.31, 0.08], ["B", 2.31, -2.31, 0.08], ["B", -2.29, 0.02, 2.34], ["B", 2.29, -0.02, 2.34], ["B", -0.02, 2.29, 2.34], ["B", 0.02, -2.29, 2.34]], "+1": [["P", 1.38, -1.4, -0.95], ["P", -1.38, 1.4, -0.96], ["P", -1.2, -1.22, 1.45], ["P", 1.21, 1.21, 1.45], ["B", -2.3, 0.01, -2.01], ["B", 2.31, -0.02, -2.01], ["B", -0.02, 2.31, -2.02], ["B", 0.03, -2.32, -2.02], ["B", -2.27, -2.28, 0.21], ["B", 2.28, 2.28, 0.21], ["B", -2.34, 2.35, 0.3], ["B", 2.35, -2.35, 0.3], ["B", 0.0, 2.27, 2.51], ["B", -2.26, 0.01, 2.51], ["B", 2.27, -0.02, 2.51], ["B", 0.01, -2.27, 2.51]], "0": [["P", -1.36, 1.37, -1.03], ["P", 1.36, -1.38, -1.03], ["P", 1.18, 1.19, 1.46], ["P", -1.18, -1.19, 1.46], ["B", 2.3, -0.02, -2.06], ["B", -2.31, 0.01, -2.06], ["B", -0.02, 2.31, -2.06], ["B", 0.02, -2.31, -2.06], ["B", 2.26, 2.26, 0.21], ["B", -2.26, -2.26, 0.21], ["B", -2.33, 2.32, 0.25], ["B", 2.32, -2.33, 0.25], ["B", 2.26, -0.01, 2.51], ["B", -2.27, 0.0, 2.51], ["B", -0.01, 2.27, 2.51], ["B", 0.01, -2.27, 2.51]], "-1": [["P", 1.15, 1.17, 1.43], ["P", -1.15, -1.17, 1.43], ["P", 1.32, -1.34, -1.12], ["P", -1.32, 1.34, -1.12], ["B", -2.31, 0.02, -2.13], ["B", 2.31, -0.02, -2.13], ["B", 0.02, -2.31, -2.13], ["B", -0.02, 2.31, -2.13], ["B", -2.24, -2.25, 0.18], ["B", 2.24, 2.25, 0.18], ["B", -2.3, 2.3, 0.16], ["B", 2.3, -2.3, 0.16], ["B", -2.26, 0.0, 2.47], ["B", 2.26, 0.0, 2.47], ["B", 0.0, 2.27, 2.47], ["B", 0.0, -2.27, 2.47]]}}}, "notes": {"on all the methods": ["Charges from +3 to −3 were calculated, in a supercell of 54 atoms whose images lie 9.6 Å apart. There, at one mean-value k-point, away from Γ, VASP relaxed 43 defect structures with PBEsol, and then, with r²SCAN, the best at each charge that the defect held. A relaxation stops, often at its first step in the second functional, once it is predicted to gain under 4 meV more in the first or 8 meV in the second (16 after its first step), and that gain is counted. One that runs out of steps may have up to 50 meV left. The size correction (after Kumagai and Oba) uses a static permittivity of 8.8. Of the structures in PBEsol, 16 began from random distortions, at charges of +2, +1, 0 and −1. Where PBEsol left other forms near the best there, the lowest few were relaxed in r²SCAN too. That stage found no clearly lower state that is counted.", "Only the nearest neighbours are listed, so longer bonds may be left out.", "Every value leaves out spin–orbit coupling, which in r²SCAN hardly changes the host's gap. It is strong in the 5d shell of Pt, so any level or spin that involves that shell is less sure.", "The host was relaxed with its symmetry kept. On a coarser k-mesh that both codes took, VASP's gap with the supercell's PAW files differs from our DFT code's in HSE06 by −0.009 eV (−0.5%), and in DD-RSH-CAM by +0.012 eV (+0.6%).", "DD-RSH-CAM's share of exact exchange comes from the electronic permittivity in r²SCAN, and wasn't made self-consistent. Fitted to the screening in the random-phase approximation on r²SCAN's bands, its inverse range is 1.42 Å⁻¹.", "The search can still miss a lower structure. In 91 settled defects of a random sample, twelve further random starting structures at each charge that they held lowered the least energy at some Fermi level by over 0.1 eV in 11, in r²SCAN's first supercell. The median of those falls was 0.4 eV (17% of the gap), and the largest 1.9 eV. Counting unstable charges too, 27 of 424 states fell by over 0.1 eV. This record's values include no such further random structures.", "To scale any error here, 0.1 eV is 5.1% of this crystal's gap in HSE06. The tests and other runs of ours that the methods' notes cite mostly used earlier builds of the programs."], "on r²SCAN": ["Aligned by the mean electrostatic potential, HSE06's valence-band top lies 0.38 eV below r²SCAN's, and its conduction-band bottom 0.14 eV above r²SCAN's, whose gap is 1.44 eV with the supercell's settings. Unless it is said below, a deep level stays put while those edges move, so its depth changes by that edge's shift.", "With r²SCAN, VASP also relaxed the states that are stable or nearly so in a larger supercell, of 128 atoms whose images lie 12.8 Å apart, and corrected them likewise. That changed their energies by +0.03 eV at +2, +0.42 eV at +1, +0.29 eV at 0 and +0.30 eV at −1. In that cell they and the perfect crystal were last relaxed with four k-points in place of one, which by itself changed their energies by up to 0.33 eV. The results include those changes, while the structures and the relaxation that follows a capture are the first cell's. Any other charge takes the change of the nearest one that was repeated. Counting from the valence-band top, the first cell alone gave (+1/0) at 1.01 eV; (0/−1) at 1.68 eV. A still larger cell might move (+2/+1), (+1/0) and the formation energy by up to as much again, either way.", "At a charge of +1, it has 4 P at 2.19 to 2.24 Å, where B had 4 P at 1.96 Å, and lies 0.3 Å off the site. At a charge of 0, with one unpaired electron and 40% of the atoms' spin on one Pt, it has 4 P at 2.19 to 2.23 Å, where B had 4 P at 1.96 Å. At a charge of +2, with one unpaired electron and 66% of the atoms' spin on one Pt and two P, it has 4 P at 2.23 Å, where B had 4 P at 1.96 Å. At a charge of −1, it has 4 P at 2.18 Å, where B had 4 P at 1.96 Å.", "At a charge of +1 the defect can capture an electron from the conduction-band bottom, which frees 1.08 eV. The atoms then move, by 0.9 amu^½ Å in mass-weighted distance, and give 0.12 eV to phonons, so the emission peaks at 0.96 eV. By the forces that set off that motion, the phonons' mean energy is 60 meV, and so the Huang–Rhys factor is 2.0. That makes the band 0.20 eV wide at half its height in the cold, and 0.22 eV at 300 K. The two states' parabolas cross 1.9 eV up, which is the classical barrier to capture without light. Any error in HSE06's gap passes into these energies. Stiff modes rule the phonons' mean energy, so the Huang–Rhys factor is a lower bound. This isn't the light of a transition within Pt's own d or f shells, which wasn't calculated. In our tests of an earlier version of this method in GaN, emission peaks were 0.15 to 0.9 eV too low, or 4 to 26% of its gap.", "Where Pt has a partly filled d or f shell, its levels are less sure, since r²SCAN misplaces such a shell. That near the valence-band top, and at so high a charge, (+2/+1) may not lie in the gap at all, given the error of the correction for the cell's size.", "With the Fermi level at the valence-band top, the formation energy is 12.05 eV at a charge of −3. By these runs that charge is never stable, and in a larger cell the defect may not keep it.", "At a charge of +3, where it isn't stable, the last carriers may be the band's own, which only so small a cell holds near the defect. The size correction reaches 2.5 eV in the first supercell, so the energy at a charge of +3 is less sure. The level (+2/+1) lies inside r²SCAN's own valence band, and would leave the gap if it moved with that edge to HSE06's.", "The chemical potentials rest on energies at 0 K in r²SCAN, by our DFT code, of the elements, the host and any competing phases, each relaxed within its symmetry and searched for lower magnetic states in small cells. Those phases were picked from lists of known and predicted crystals by earlier calculations and learned potentials' estimates, so one may have been missed. Unmeasured cells that seem to be only the host with a little of the guest weren't counted."], "on HSE06": ["Our DFT code then relaxed the perfect cell and eight of the defect's structures in HSE06, on the same lattice. The perfect cell's atoms hardly moved. The valence-band top is the perfect cell's highest level, moved by HSE06's step from its k-point to the true top, and the gap of 2.0 eV is HSE06's by our DFT code.", "At each structure's end our DFT code searched for a lower electronic state, with the net spin free. The atoms were held in that search, so it can miss a state that is lower only once they have moved. For the states that count it found none more than 0.03 eV lower.", "With r²SCAN, VASP also relaxed the states that are stable or nearly so in a larger supercell, of 128 atoms whose images lie 12.8 Å apart, and corrected them likewise. That changed their energies by +0.03 eV at +2, +0.42 eV at +1, +0.29 eV at 0 and +0.30 eV at −1. In that cell they and the perfect crystal were last relaxed with four k-points in place of one, which by itself changed their energies by up to 0.33 eV. HSE06 wasn't run in that cell, and its energies at those charges are given the same changes. A still larger cell might move a level by up to as much again, either way. Any other charge takes the change of the nearest one that was repeated.", "As the Fermi level rises through the gap, the defect's charge goes from +1 to 0, then −1. (+1/0) lies 0.78 eV above the valence-band top and 1.18 eV below the conduction-band bottom. (0/−1) lies 1.56 eV above the valence-band top and 0.40 eV below the conduction-band bottom.", "Counting from the valence-band top, the study from r²SCAN's energies, in the same gap, has (+2/+1) at 0.16 eV; (+1/0) at 0.88 eV; (0/−1) at 1.69 eV.", "At a charge of +1, it has 4 P at 2.19 to 2.24 Å, where B had 4 P at 1.96 Å, and lies 0.3 Å off the site. At a charge of 0, with one unpaired electron, it has 4 P at 2.20 Å, where B had 4 P at 1.96 Å. At a charge of −1, it has 4 P at 2.19 Å, where B had 4 P at 1.96 Å.", "The defect's own relaxation in HSE06 gained 0.00 eV at +3, 0.00 eV at +2, 0.00 eV at +1, 0.00 eV at 0, 0.01 eV at −1, 0.00 eV at −2 and 0.01 eV at −3.", "At a charge of +1 the defect can capture an electron from the conduction-band bottom, which frees 1.18 eV. The atoms then move, by 0.9 amu^½ Å in mass-weighted distance, and give 0.12 eV to phonons, so the emission peaks at 1.06 eV. By the forces that set off that motion, the phonons' mean energy is 61 meV, and so the Huang–Rhys factor is 1.9. That makes the band 0.20 eV wide at half its height in the cold, and 0.22 eV at 300 K. The two states' parabolas cross 2.4 eV up, which is the classical barrier to capture without light. Any error in HSE06's gap passes into these energies. Stiff modes rule the phonons' mean energy, so the Huang–Rhys factor is a lower bound. This isn't the light of a transition within Pt's own d or f shells, which wasn't calculated. This hybrid's light, as it's calculated here, wasn't checked against measurement.", "Where Pt has a partly filled d or f shell, its levels are less sure, since its starting structures and spins come from semilocal functionals, and a hybrid too can misplace such a shell."], "on DD-RSH-CAM": ["Our DFT code then relaxed the perfect cell and eight of the defect's structures in DD-RSH-CAM, on the same lattice. The perfect cell's atoms hardly moved. The valence-band top is the perfect cell's highest level, moved by DD-RSH-CAM's step from its k-point to the true top, and the gap of 2.0 eV is DD-RSH-CAM's by our DFT code. DD-RSH-CAM's share of exact exchange falls from 100% at short range to 11% at long range, which is the inverse of the crystal's electronic permittivity, and is half way between at 0.3 Å.", "At each structure's end our DFT code searched for a lower electronic state, with the net spin free. The atoms were held in that search, so it can miss a state that is lower only once they have moved. For the states that count it found none more than 0.03 eV lower.", "With r²SCAN, VASP also relaxed the states that are stable or nearly so in a larger supercell, of 128 atoms whose images lie 12.8 Å apart, and corrected them likewise. That changed their energies by +0.03 eV at +2, +0.42 eV at +1, +0.29 eV at 0 and +0.30 eV at −1. In that cell they and the perfect crystal were last relaxed with four k-points in place of one, which by itself changed their energies by up to 0.33 eV. DD-RSH-CAM wasn't run in that cell, and its energies at those charges are given the same changes. A still larger cell might move a level by up to as much again, either way. Any other charge takes the change of the nearest one that was repeated.", "As the Fermi level rises through the gap, the defect's charge goes from +2 to +1, then 0, then −1. (+2/+1) lies 0.06 eV above the valence-band top and 1.89 eV below the conduction-band bottom. (+1/0) lies 0.83 eV above the valence-band top and 1.12 eV below the conduction-band bottom. (0/−1) lies 1.59 eV above the valence-band top and 0.36 eV below the conduction-band bottom.", "Counting from the valence-band top, the study from r²SCAN's energies, in HSE06's gap of 2.0 eV, has (+2/+1) at 0.16 eV; (+1/0) at 0.88 eV; (0/−1) at 1.69 eV. That puts (+2/+1) 1.80 eV, (+1/0) 1.08 eV and (0/−1) 0.27 eV below HSE06's conduction-band bottom.", "At a charge of +1, it has 4 P at 2.19 to 2.24 Å, where B had 4 P at 1.96 Å, and lies 0.3 Å off the site. At a charge of +2, with one unpaired electron and 56% of the atoms' spin on one Pt and two P, it has 4 P at 2.23 Å, where B had 4 P at 1.96 Å. At a charge of 0, with one unpaired electron, it has 4 P at 2.20 Å, where B had 4 P at 1.96 Å. At a charge of −1, it has 4 P at 2.19 Å, where B had 4 P at 1.96 Å.", "The defect's own relaxation in DD-RSH-CAM gained 0.00 eV at +3, 0.00 eV at +2, 0.00 eV at +1, 0.00 eV at 0, 0.01 eV at −1, 0.01 eV at −2 and 0.01 eV at −3.", "At a charge of +1 the defect can capture an electron from the conduction-band bottom, which frees 1.12 eV. The atoms then move, by 0.9 amu^½ Å in mass-weighted distance, and give 0.11 eV to phonons, so the emission peaks at 1.01 eV. By the forces that set off that motion, the phonons' mean energy is 60 meV, and so the Huang–Rhys factor is 1.9. That makes the band 0.19 eV wide at half its height in the cold, and 0.21 eV at 300 K. The two states' parabolas cross 2.2 eV up, which is the classical barrier to capture without light. Any error in DD-RSH-CAM's gap passes into these energies. Stiff modes rule the phonons' mean energy, so the Huang–Rhys factor is a lower bound. This isn't the light of a transition within Pt's own d or f shells, which wasn't calculated. This hybrid's light, as it's calculated here, wasn't checked against measurement.", "Where Pt has a partly filled d or f shell, its levels are less sure, since its starting structures and spins come from semilocal functionals, and a hybrid too can misplace such a shell. That near the valence-band top, and at so high a charge, (+2/+1) may not lie in the gap at all, given the error of the correction for the cell's size."]}, "run_times": ["HSE06 single point, with a search for lower states, in our DFT code, 2 runs (54 atoms): 46 to 84 s each on 8 vCPUs (AMD EPYC, Intel Xeon).", "HSE06 relaxation, with a search for lower states, in our DFT code, 9 runs (54 atoms): 23 to 544 s each on 8 vCPUs (AMD EPYC, Intel Xeon).", "HSE06 band edges of the host in our DFT code (2 atoms): 7 s on 16 vCPUs (AMD EPYC).", "DD-RSH-CAM single point, with a search for lower states, in our DFT code, 2 runs (54 atoms): 70 to 90 s each on 8 vCPUs (AMD EPYC).", "DD-RSH-CAM relaxation, with a search for lower states, in our DFT code, 9 runs (54 atoms): 27 to 310 s each on 8 vCPUs (AMD EPYC, Intel Xeon).", "DD-RSH-CAM band edges of the host in our DFT code (2 atoms): 8 s on 16 vCPUs (AMD EPYC).", "HSE06 single point of a reference in our DFT code, 2 runs (1 to 12 atoms): 9 to 13 s each on 8 vCPUs (AMD EPYC).", "r²SCAN single point, with a search for lower states, in our DFT code, 5 runs (54 atoms): 41 to 70 s each on 8 vCPUs (AMD EPYC, Intel Xeon).", "r²SCAN single point of a reference in our DFT code, 2 runs (1 to 12 atoms): 3 to 13 s each on 8 vCPUs (AMD EPYC, Intel Xeon).", "G₀W₀ of the host in our DFT code (2 atoms): 7 s on 16 vCPUs (AMD EPYC).", "G₀W₀ of a doped supercell in our DFT code, 2 runs (54 atoms): 20 s each on 16 vCPUs (AMD EPYC)."]}